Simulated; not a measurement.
{"formula": "C7H5I2O2Re", "space_group": "C2/m", "property": "spin–orbit splittings at the band edges", "method": {"name": "r²SCAN with spin–orbit coupling", "program": "dft", "known_error": "In our tests on 11 semiconductors with no atom heavier than tellurium, r²SCAN's split-off energies were typically 5% under the measured ones (in Carrier and Wei, arXiv:cond-mat/0403409), while its gaps are usually too narrow, and its spin splittings have had only one test against measurement (Sakano et al., arXiv:1205.3005)."}, "notes": ["The bands, and so the gap, were made self-consistent with spin–orbit coupling, with no atom moved.", "The crystal has an inversion, which with time reversal keeps every level twofold, so no band's spins are split.", "Coordinates of k are in the reciprocal axes of the conventional cell.", "The remaining notes are on the crystal's structure and ground state.", "In a crystal of molecules, the gap in r²SCAN+rVV10 was typically 35 to 45% narrower than by G₀W₀ in our tests."], "values": {"r²SCAN_gap_without_the_coupling_eV": 2.13, "r²SCAN_gap_with_the_coupling_eV": 2.04, "valence_top_at": "zone-boundary point k = (1, 0, 0)", "conduction_bottom_at": "near k = (0.67, 0, 0.33)", "valence_spin_splitting_meV": 0, "valence_spin_splitting_coefficient_α_eV_Å": 0, "conduction_spin_splitting_meV": 0, "conduction_spin_splitting_coefficient_α_eV_Å": 0}, "structure": {"cell": {"a": 13.172, "b": 9.069, "c": 9.122, "beta": 108.4}, "sites": [["Re", "4i", 0.2331, 0, 0.243], ["H", "4i", 0.4194, 0, 0.1111], ["H", "8j", 0.1009, 0.2594, 0.7297], ["H", "8j", 0.1397, 0.3503, 0.4711], ["C", "4i", 0.405, 0, 0.2212], ["C", "8j", 0.1064, 0.3722, 0.695], ["C", "8j", 0.1279, 0.4204, 0.5599], ["C", "8j", 0.1381, 0.1675, 0.185], ["O", "8j", 0.0867, 0.2724, 0.1568], ["I", "4i", 0.129, 0, 0.4677], ["I", "4i", 0.1839, 0, 0.9226]], "relaxed_in": "r²SCAN+rVV10", "starting_structure": "a measured one from the Crystallography Open Database"}, "ground_state": {"method": "r²SCAN+rVV10", "program": "dft", "energy_above_hull_meV_per_atom": 209, "magnetic_order": "none"}, "notes_on_the_results": {"notes": ["Without the coupling, neither edge is a threefold level that lies clear of the other bands, so no split-off energy is given."]}, "run_times": {"this_property": ["r²SCAN single point (34 atoms, 18 k-points): 17 s on 4 vCPUs (Intel Xeon).", "r²SCAN single point (34 atoms, 72 k-points): 16 s on 16 vCPUs (Intel Xeon).", "r²SCAN single point with band energies, 3 runs (34 atoms, 18 k-points): from 15 s (bands at 15 k-points) to 22 s (bands at 77 k-points) on 16 vCPUs (Intel Xeon), summing to 55 s.", "r²SCAN+SOC single point with band energies (34 atoms, 18 k-points, with a search for the band edges over many further k-points): 30 s on 16 vCPUs (Intel Xeon).", "Together these used 28 vCPU-minutes."]}}